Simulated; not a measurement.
{"formula": "LaYAu4", "space_group": "C2/m", "property": "Bader charges", "method": {"name": "r²SCAN, with Bader's analysis of the density", "program": "our DFT code", "known_error": "In our tests on over 100 crystals, our DFT code's and VASP's mean charges of an element differed by 0.01 e in the median, and by about 0.3 e at most, in perchlorates, where our DFT code's match a calculation with all the electrons."}, "notes": ["A Bader charge is not an oxidation state: in a salt it's usually smaller, and in an alloy it also counts how the atoms share the space.", "Our own script averages the atoms' charges, and gives any maximum of the density on a bond between two like atoms of a non-metal or metalloid to those atoms.", "Electrons between the atoms, as in an electride, count as an atom's unless the density has a maximum there.", "The values leave out spin–orbit coupling."], "structure": {"cell": {"a": 9.552, "b": 3.898, "c": 7.721, "beta": 108.36}, "sites": [["La", "2a", 0, 0, 0], ["Y", "2c", 0, 0, 0.5], ["Au", "4i", 0.3338, 0, 0.6678], ["Au", "4i", 0.3428, 0, 0.2087]], "relaxed_in": "r²SCAN", "starting_structure": "a calculated one from the Alexandria database"}, "values": {"mean_charges_e": {"La": 1.65, "Y": 1.82, "Au": -0.87}, "mean_basin_volumes_Å3": {"La": 20.8, "Y": 14.3, "Au": 25.3}}, "ground_state": {"method": "r²SCAN", "program": "our DFT code", "energy_above_hull_meV_per_atom": 40, "magnetic_order": "none"}, "run_times": {"this_property": ["Our DFT code, r²SCAN single point with Bader charges (6 atoms, 768 k-points): 11 s on 16 vCPUs (AMD EPYC)."]}}